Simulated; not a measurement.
{"formula": "Mn2RhSe4", "space_group": "Cm", "property": "plasma frequency and Fermi velocity", "method": {"name": "r²SCAN", "program": "The DFT code and BoltzTraP2 26.3.1", "known_error": "In our tests on 28 metals, its plasma frequencies missed the measured ones by 13% in the median and were mostly too high, most of all in the magnets Fe and FeSn, at 1.7 and 2.6 times the measured."}, "notes": ["BoltzTraP2 interpolated the bands from 406 irreducible k-points. The sums over the Fermi surface are at 300 K, without spin–orbit coupling, averaged over magnetic domains. The plasma frequency is Drude's, unscreened. All electrons are taken to have one mean free path λ, which isn't calculated. Correlations that make electrons heavier are left out.", "These are the figures of the magnetic order that is given, and can change much with that order.", "The remaining notes are on the crystal's structure and ground state.", "Without a U, r²SCAN can turn an insulating sulfide or selenide with moments into a metal, as r²SCAN did GaV₄S₈ in our tests, though most such metals had no gap in HSE06 either.", "r²SCAN can give a metal moments that are too large, or that the real one lacks, and can choose the wrong order."], "caution": "The crystal's structure or ground state is in some doubt; see the notes after the results.", "values": {"plasma_frequency_eV": 1.61, "rms_fermi_velocity_1e5_m_per_s": 2.39, "resistivity_times_mean_free_path_1e-16_ohm_m2": 49.2, "lowest_plasma_frequency_eV": 1.49, "highest_plasma_frequency_eV": 1.71, "resistivity_times_mean_free_path_along_best_axis_1e-16_ohm_m2": 46.0, "resistivity_times_mean_free_path_along_worst_axis_1e-16_ohm_m2": 51.7}, "structure": {"cell": {"a": 13.415, "b": 3.702, "c": 6.446, "beta": 118.46}, "sites": [["Mn", "2a", 0, 0, 0], ["Mn", "2a", 0.2555, 0, 0.2825], ["Rh", "2a", 0.5129, 0, 0.5495], ["Se", "2a", 0.1311, 0, 0.8099], ["Se", "2a", 0.3842, 0, 0.731], ["Se", "2a", 0.6193, 0, 0.3087], ["Se", "2a", 0.894, 0, 0.2593]], "relaxed_in": "r²SCAN", "starting_structure": "a calculated one from the Open Quantum Materials Database"}, "ground_state": {"method": "r²SCAN", "program": "dft", "energy_above_hull_meV_per_atom": 67, "magnetic_order": "antiferromagnetic"}, "notes_on_the_results": {"notes": ["The plasma frequency is 1.71 eV at 15° from the normal to the ab plane, 1.63 along b and 1.49 at 15° from a, with a root mean square of 1.61. On their own k-mesh, these sums have 0.35 states per eV and atom at the Fermi level.", "The resistivity times λ is 46.0 × 10⁻¹⁶ Ω m² at 2° from the normal to the ab plane, 50.2 along b and 51.7 at 2° from a, with a harmonic mean of 49.2.", "The remaining notes are on the crystal's structure and ground state.", "In its magnetic order, a distortion strains the crystal by up to 0.5% and shifts atoms by up to 0.03 Å, which is averaged out in the structure that is given."]}, "run_times": {"this_property": ["r²SCAN single point with band energies, 3 runs (14 atoms, 7×7×7 k-mesh, spin-polarised): from 88 s (bands at 172 k-points) to 2.6 min (bands at 406 k-points) on 16 vCPUs (AMD EPYC), summing to 6.3 min.", "BoltzTraP2, band interpolation and Boltzmann transport, 2 runs (14 atoms, 8 bands): 3 s (172 irreducible k-points) and 3 s (406 irreducible k-points) on 4 vCPUs (AMD EPYC).", "Together these used 1.7 vCPU-hours."]}}